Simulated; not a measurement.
{"formula": "La2MgAu4Ge3", "space_group": "P-4m2", "property": "optical response and colour of a metal", "method": {"name": "r²SCAN", "program": "dft", "known_error": "In our tests on 21 metals, its reflectance near 633 nm missed the measured one by 4 percentage points in the median, but by 19 to 28 in copper, TiN and AuAl₂, and in an earlier test by 38 in VN."}, "notes": ["The spectrum is that of independent particles, without local fields or spin–orbit coupling. The free electrons' damping isn't calculated, but taken as 0.1 eV. The transitions between bands are smeared by 0.1 eV, and their lifetimes, which would smooth peaks and dips, are left out.", "A reflectance is a flat surface's at normal incidence, and the colour is that of its mirror reflection in daylight. They and ε are means over polarisations. The film is free-standing and has that mean ε, and the sunlight is AM1.5G. The sphere is far smaller than the wavelength, and a value for a range is a mean over photon energy.", "r²SCAN puts the filled d bands of Au too high, so any transitions from them begin too low, in a true metal by some tenths of an eV. r²SCAN misplaces the f levels of La, so the transitions from or to them are unreliable.", "The lowest plasmon is taken as the first energy at which ε₁ rises through zero with an ε₂ under 2, or under 5 if that zero is sharp. The strongest peak of energy loss can lie far higher. Over 8 eV ε₁ often grazes zero, so the plasmon can be many eV wide, and another zero could have counted. Its energy hasn't been tested against measurement."], "structure": {"cell": {"a": 4.392, "c": 11.025}, "sites": [["La", "2g", 0, 0.5, 0.2668], ["Mg", "1a", 0, 0, 0], ["Au", "1c", 0.5, 0.5, 0.5], ["Au", "1d", 0, 0, 0.5], ["Au", "2g", 0, 0.5, 0.8629], ["Ge", "1b", 0.5, 0.5, 0], ["Ge", "2g", 0, 0.5, 0.635]], "relaxed_in": "r²SCAN", "starting_structure": "a calculated one from the Alexandria database"}, "values": {"unscreened_plasma_energy_of_free_electrons_eV": 4.06, "least_unscreened_plasma_energy_over_polarisations_eV": 3.83, "polarisation_of_plasmon_and_onset": "none, as they are those of the mean ε", "lowest_plasmon_eV": 12.75, "interband_onset_eV": null, "reflectance_percent": {"450 nm": 52, "550 nm": 52, "633 nm": 52, "650 nm": 53}, "permittivity_at_633_nm": {"ε1": 1.3, "ε2": 19}, "interband_ε2": {"0.5 eV": 57, "0.75 eV": 39, "1 eV": 27, "1.25 eV": 19, "1.5 eV": 17, "2 eV": 18, "3 eV": 13, "5 eV": 7.4}, "colour_CIELAB": {"L*": 77, "a*": 0, "b*": 0, "C*": 1}, "sunlight_absorbed_by_an_opaque_piece_percent": 44, "daylight_through_a_10_nm_film_percent": 25, "width_of_hyperbolic_range_eV": 0.0, "absorption_of_a_small_sphere_in_water_um2_per_um3": {"400 to 700 nm": 16, "700 to 1350 nm": 6.3}, "mean_interband_ε2_from_800_to_2500_nm": 30}, "ground_state": {"method": "r²SCAN", "program": "dft", "energy_above_hull_meV_per_atom": 31, "magnetic_order": "none"}, "notes_on_the_results": {"notes": ["The free electrons' plasma energy is 4.06 eV (4.2 across c and 3.8 along c). The mean ε₁ first rises through zero at 1.39 eV, but with an ε₂ of 18 that is too damped to count as a plasmon. The lowest zero that is sharp, or has little loss, is the plasmon at 12.75 eV.", "Up to 8 eV, the mean ε₂ of the transitions between bands has a local peak of 57 at 0.5 eV. It is already over 1 at 0.3 eV, the lowest energy that is looked at, so no onset is given. A clear window, in which it stays under 1 just above the plasmon, is looked for only where the plasmon lies under 5 eV.", "At 633 nm, by axis, ε is 3.9 + 19i across c and −4.0 + 18i along c. Depending on the polarisation, it reflects 50% across c and 57% along c, a contrast of 6 points by the unrounded values.", "The absorption of a small sphere of it in water has no strong, clear peak between 0.5 and 5 eV, but rises to 63 μm² per μm³ by 5 eV. The sphere's plasmon needs ε₁ near −3.5 and a small ε₂.", "From 1.31 eV to 2.64 eV, ε₁ is negative for one polarisation and positive for another, and that is the widest of several such stretches. But to count as hyperbolic it has to be larger in size than ε₂ in both, and no such range is 0.05 eV wide. Within that stretch it comes nearest at 1.80 eV, where ε is 6.7 + 21i across c and −5.1 + 20i along c."]}, "run_times": {"this_property": ["r²SCAN single point with independent-particle optics (10 atoms, 294 k-points, 147-point k-mesh for the optics, 162 bands, k·p interpolation between the k-points): 96 s on 4 vCPUs (AMD EPYC)."]}}